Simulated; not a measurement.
{"series": "Ions by the loss of Me from MMe(OMe)3, in the gas", "what_changes": "the central atom, M", "about": "These values are gathered from the members' own records, and the series may have further members that aren't given here. A pair of members is compared in the methods that have both. The methods disagree on it if two put it in opposite orders, each by more than any stated margin, and it's otherwise too close to tell if one is within that margin. Signs are counted likewise. A percentage is null where the mean size is within the margin. Agreement between methods doesn't show that they're right.", "quantities": [{"quantity": "the threshold at 0 K of dissociative attachment, with the electron on what is lost, in eV", "methods_and_checks": ["A threshold is the least energy that an electron has to bring for the parts at rest, with no barrier or resonance calculated, and a negative one means that the step gives out energy. Single points in PySCF, in a triple-zeta basis with diffuse functions (quadruple zeta for CCSD(T)), on ωB97X-D3(BJ) structures, with a shared spin–orbit shift and, unless the value is vertical, zero-point energy. A member may never have been made. Each ion has the lowest form that any start reached. Other isomers weren't searched for, and may lie lower. Thresholds of attachment aren't checked against measurements."], "members": [{"member": "e⁻ + SiMe(OMe)3 → Si(OMe)3 + CH3⁻", "ωB97M-V": 4.18, "PBE0-D3(BJ)": 4.07, "r²SCAN-D4": 3.93, "B2GP-PLYP-D3(BJ)": 4.1, "CCSD(T)": 4.1}, {"member": "e⁻ + GeMe(OMe)3 → Ge(OMe)3 + CH3⁻", "ωB97M-V": 3.4, "PBE0-D3(BJ)": 3.4, "r²SCAN-D4": 3.23, "B2GP-PLYP-D3(BJ)": 3.46}, {"member": "e⁻ + SnMe(OMe)3 → Sn(OMe)3 + CH3⁻", "ωB97M-V": 2.84, "PBE0-D3(BJ)": 2.82, "r²SCAN-D4": 2.61, "B2GP-PLYP-D3(BJ)": 2.86}], "agreement": {"margin": 0.05, "all methods": {"on_each_member's_sign": {"agree": 3, "disagree": 0}, "on_each_pair's_order": {"agree": 3, "disagree": 0}}, "PBE0-D3(BJ) against ωB97M-V": {"on_each_member's_sign": {"agree": 3, "disagree": 0}, "on_each_pair's_order": {"agree": 3, "disagree": 0}, "mean_difference": -0.0433, "mean_absolute_difference_as_percent_of_the_mean_size": 1.2, "mean_absolute_difference_in_changes_between_members_as_percent_of_their_mean_size": 8.2}, "r²SCAN-D4 against ωB97M-V": {"on_each_member's_sign": {"agree": 3, "disagree": 0}, "on_each_pair's_order": {"agree": 3, "disagree": 0}, "mean_difference": -0.217, "mean_absolute_difference_as_percent_of_the_mean_size": 6.2, "mean_absolute_difference_in_changes_between_members_as_percent_of_their_mean_size": 6.0}, "B2GP-PLYP-D3(BJ) against ωB97M-V": {"on_each_member's_sign": {"agree": 3, "disagree": 0}, "on_each_pair's_order": {"agree": 3, "disagree": 0}, "mean_difference": 0.0, "mean_absolute_difference_as_percent_of_the_mean_size": 1.5, "mean_absolute_difference_in_changes_between_members_as_percent_of_their_mean_size": 10.4}}}, {"quantity": "the threshold at 0 K of dissociative ionisation, in eV", "methods_and_checks": ["A threshold is the least energy that an electron has to bring for the parts at rest, with no barrier or resonance calculated, and a negative one means that the step gives out energy. Single points in PySCF, in a triple-zeta basis with diffuse functions (quadruple zeta for CCSD(T)), on ωB97X-D3(BJ) structures, with a shared spin–orbit shift and, unless the value is vertical, zero-point energy. A member may never have been made. Each ion has the lowest form that any start reached. Other isomers weren't searched for, and may lie lower. The check that follows covers only the members that are marked as within it. On 16 measured thresholds of dissociative ionisation (of halomethanes, three hydrides and three carbonyls), ωB97M-V is off by a mean of 0.25 eV (2.1%), which passes the limit of 3% that was set beforehand, as do its trends."], "members": [{"member": "e⁻ + SiMe(OMe)3 → Si(OMe)3⁺ + CH3 + 2 e⁻", "ωB97M-V": 10.19, "PBE0-D3(BJ)": 10.16, "r²SCAN-D4": 10.02, "B2GP-PLYP-D3(BJ)": 10.03, "CCSD(T)": 10.18}, {"member": "e⁻ + GeMe(OMe)3 → Ge(OMe)3⁺ + CH3 + 2 e⁻", "ωB97M-V": 10.54, "PBE0-D3(BJ)": 10.45, "r²SCAN-D4": 10.29, "B2GP-PLYP-D3(BJ)": 10.38}, {"member": "e⁻ + SnMe(OMe)3 → Sn(OMe)3⁺ + CH3 + 2 e⁻", "ωB97M-V": 10.52, "PBE0-D3(BJ)": 10.38, "r²SCAN-D4": 10.18, "B2GP-PLYP-D3(BJ)": 10.34}], "agreement": {"margin": 0.05, "all methods": {"on_each_member's_sign": {"agree": 3, "disagree": 0}, "on_each_pair's_order": {"agree": 2, "disagree": 0, "too_close_to_tell": 1}}, "PBE0-D3(BJ) against ωB97M-V": {"on_each_member's_sign": {"agree": 3, "disagree": 0}, "on_each_pair's_order": {"agree": 2, "disagree": 0, "too_close_to_tell": 1}, "mean_difference": -0.0867, "mean_absolute_difference_as_percent_of_the_mean_size": 0.8, "mean_absolute_difference_in_changes_between_members_as_percent_of_their_mean_size": 31.4}, "r²SCAN-D4 against ωB97M-V": {"on_each_member's_sign": {"agree": 3, "disagree": 0}, "on_each_pair's_order": {"agree": 2, "disagree": 0, "too_close_to_tell": 1}, "mean_difference": -0.253, "mean_absolute_difference_as_percent_of_the_mean_size": 2.4, "mean_absolute_difference_in_changes_between_members_as_percent_of_their_mean_size": 48.6}, "B2GP-PLYP-D3(BJ) against ωB97M-V": {"on_each_member's_sign": {"agree": 3, "disagree": 0}, "on_each_pair's_order": {"agree": 2, "disagree": 0, "too_close_to_tell": 1}, "mean_difference": -0.167, "mean_absolute_difference_as_percent_of_the_mean_size": 1.6, "mean_absolute_difference_in_changes_between_members_as_percent_of_their_mean_size": 5.7}}}, {"quantity": "the threshold at 0 K of dissociative attachment, with the electron on what remains, in eV", "methods_and_checks": ["A threshold is the least energy that an electron has to bring for the parts at rest, with no barrier or resonance calculated, and a negative one means that the step gives out energy. Single points in PySCF, in a triple-zeta basis with diffuse functions (quadruple zeta for CCSD(T)), on ωB97X-D3(BJ) structures, with a shared spin–orbit shift and, unless the value is vertical, zero-point energy. A member may never have been made. Each ion has the lowest form that any start reached. Other isomers weren't searched for, and may lie lower. Thresholds of attachment aren't checked against measurements."], "members": [{"member": "e⁻ + SiMe(OMe)3 → Si(OMe)3⁻ + CH3", "ωB97M-V": 2.7, "PBE0-D3(BJ)": 2.69, "r²SCAN-D4": 2.58, "B2GP-PLYP-D3(BJ)": 2.76, "CCSD(T)": 2.72}, {"member": "e⁻ + GeMe(OMe)3 → Ge(OMe)3⁻ + CH3", "ωB97M-V": 0.84, "PBE0-D3(BJ)": 0.89, "r²SCAN-D4": 0.69, "B2GP-PLYP-D3(BJ)": 0.93}, {"member": "e⁻ + SnMe(OMe)3 → Sn(OMe)3⁻ + CH3", "ωB97M-V": -0.23, "PBE0-D3(BJ)": -0.22, "r²SCAN-D4": -0.43, "B2GP-PLYP-D3(BJ)": -0.27}], "agreement": {"margin": 0.05, "all methods": {"on_each_member's_sign": {"agree": 3, "disagree": 0}, "on_each_pair's_order": {"agree": 3, "disagree": 0}}, "PBE0-D3(BJ) against ωB97M-V": {"on_each_member's_sign": {"agree": 3, "disagree": 0}, "on_each_pair's_order": {"agree": 3, "disagree": 0}, "mean_difference": 0.0167, "mean_absolute_difference_as_percent_of_the_mean_size": 1.9, "mean_absolute_difference_in_changes_between_members_as_percent_of_their_mean_size": 2.0}, "r²SCAN-D4 against ωB97M-V": {"on_each_member's_sign": {"agree": 3, "disagree": 0}, "on_each_pair's_order": {"agree": 3, "disagree": 0}, "mean_difference": -0.157, "mean_absolute_difference_as_percent_of_the_mean_size": 12.5, "mean_absolute_difference_in_changes_between_members_as_percent_of_their_mean_size": 2.7}, "B2GP-PLYP-D3(BJ) against ωB97M-V": {"on_each_member's_sign": {"agree": 3, "disagree": 0}, "on_each_pair's_order": {"agree": 3, "disagree": 0}, "mean_difference": 0.0367, "mean_absolute_difference_as_percent_of_the_mean_size": 5.0, "mean_absolute_difference_in_changes_between_members_as_percent_of_their_mean_size": 4.4}}}]}